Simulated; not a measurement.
{"formula": "CoCO3", "space_group": "R-3c", "property": "the elastic constants, and the bulk, shear and Young's moduli", "method": {"name": "small strains, starting from the crystal as relaxed in r²SCAN+rVV10", "program": "our DFT code", "run_in": "r²SCAN+rVV10", "as_run": ["Our DFT code strained the relaxed crystal, in r²SCAN+rVV10."], "by_quantity": ["bulk modulus: r²SCAN+rVV10, Hill's mean"], "in_general": "The cell is strained slightly along each independent direction, its atoms are relaxed, and the elastic constants are read from the stresses, in the ground state's own method and magnetic order. The moduli are Hill's means for a dense polycrystal at 0 K. They say how a perfect crystal gives at first, and nothing of when it yields or breaks. Our DFT code, VASP or ABINIT gives the forces and stresses, and our own scripts fit the constants to them. Outside our DFT code they also relax the atoms, and they correct VASP's stress for its cutoff."}, "notes": ["Our DFT code strained the relaxed crystal, in r²SCAN+rVV10."], "values": {"bulk_modulus_in_GPa": 142, "shear_modulus_in_GPa": 63, "Young's_modulus_in_GPa": 164}, "structure": {"cell": {"a": 4.644, "c": 14.675}, "sites": [["Co", "6b", 0, 0, 0], ["C", "6a", 0, 0, 0.25], ["O", "18e", 0.2768, 0, 0.25]], "relaxed_in": "r²SCAN+rVV10", "starting_structure": "a measured one from the Crystallography Open Database"}, "notes_on_the_results": {"notes": ["Elastic constants in GPa (atoms relaxed under strains of about 1%, x along a and y in the plane of a and b): C₁₁ = 275, C₁₂ = 123, C₁₃ = 90.8, C₃₃ = 169, C₄₄ = 57.9, C₁₄ = 19.1.", "A polycrystal, by Hill's mean: bulk modulus 142 GPa, shear modulus 62.8 GPa, Young's modulus 164 GPa, Poisson's ratio 0.31."]}, "run_times": {"this_calculation": ["Our DFT code, r²SCAN+rVV10 relaxation in a fixed cell for the elastic constants, 5 runs (10 atoms, 200 k-points, spin-polarised): from 16 s (3 steps) to 81 s (5 steps) on 16 vCPUs, summing to 4.2 min."]}}